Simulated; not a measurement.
{"formula": "Li2PbGeS4", "space_group": "I-42m", "property": "relaxed structure and ground state", "method": {"name": "PBEsol", "program": "VASP 6.6.1", "in_general": "The crystal is relaxed with density functional theory in VASP, a plane-wave PAW code, using PBEsol, a GGA functional, with spin. DFT starts from a learned potential's guess (PET-MAD or PET-OMat) where that lies near the starting structure, and from the starting structure too where the guess goes far. A few collinear magnetic orders are tried wherever a moment survives, and the relaxation keeps the starting symmetry unless such an order lowers it. All this is at 0 K, for perfectly ordered crystals, without zero-point energy, spin–orbit coupling, a Hubbard U or long-range dispersion forces. VASP gives the energies, forces and stresses, and our own optimiser moves the atoms and the cell, with the stress corrected for the finite cutoff.", "caveats": ["Spin–orbit coupling, which is left out, may narrow this gap. In our tests on 186 insulators with lead, pooled over methods from PBE and r²SCAN to hybrids and G₀W₀, it took 0.3 eV off the gap in the median, and up to 1.4."]}, "structure": {"cell": {"a": 6.499, "c": 7.678}, "sites": [["Li", "4d", 0, 0.5, 0.25], ["Pb", "2a", 0, 0, 0], ["Ge", "2b", 0, 0, 0.5], ["S", "8i", 0.1983, 0.1983, 0.3346]], "relaxed_in": "PBEsol", "starting_structure": "a measured one from the Crystallography Open Database", "before_relaxation": {"space_group": "I-42m", "cell": {"a": 6.522, "c": 7.76}, "sites": [["Li", "4d", 0, 0.5, 0.25], ["Pb", "2a", 0, 0, 0], ["Ge", "2b", 0, 0, 0.5], ["S", "8i", 0.197, 0.197, 0.3376]]}}, "values": {"volume_Å3_per_atom": 20.27, "density_g_per_cm3": 4.32, "formation_energy_eV_per_atom": -0.832, "band_gap_eV": 2.15, "least_direct_gap_eV": 2.24, "magnetic_order": "none"}, "measured": ["Measured at an unlisted temperature: a = 6.522 Å and c = 7.760 Å (Aitken et al., Chemistry of Materials, 2001; COD 4002652). The relaxed volume is 1.8% smaller. In the measured cell, the relaxed fractional coordinates put every atom within 0.03 Å of its measured place."], "notes_on_the_results": {"notes": ["Relaxed Li₂PbGeS₄: space group I-42m, 8 atoms in the primitive cell, 20.27 Å³ per atom, 4.32 g/cm³", "Neighbours: Li has 4 S at 2.43 Å [LiS₄, with angles of 94 and 149°]. Pb has 8 S (4 at 3.05 and 4 at 3.15 Å) [PbS₈ triangular dodecahedron]. Ge has 4 S at 2.22 Å [GeS₄ tetrahedron]. S has 1 Ge at 2.22 Å, 2 Li at 2.43 Å and 2 Pb at 3.05 and 3.15 Å. The shortest Li–Pb distance is 3.77 Å, Li–Ge 3.77 Å, Li–Li 3.84 Å and Pb–Ge 3.84 Å.", "Formation energy: −0.832 eV per atom, from bcc Li (space group Im-3m), fcc Pb (space group Fm-3m), Ge (space group Fd-3m) and orthorhombic S₈ (space group Fddd).", "Magnetism: no moments survive from a start with parallel spins.", "Band gap (PBEsol): 2.15 eV, indirect, from the zone-boundary point k = (0, 0, 1) to a point near k = (0.29, 0.29, 0.56). The least direct gap is 2.24 eV, at a point near k = (0.7, 0, 0.17). Spin–orbit coupling, which is left out, may narrow this gap. In our tests on 186 insulators with lead, pooled over methods from PBE and r²SCAN to hybrids and G₀W₀, it took 0.3 eV off the gap in the median, and up to 1.4. Here k is in the reciprocal axes of the conventional cell."]}, "run_times": {"this_calculation": ["The learned potential PET-MAD, first guess at the structure, which DFT may not use (8 atoms): 10 s on 4 vCPUs (Intel Xeon).", "VASP, PBEsol single point (8 atoms, 3×3×3 k-mesh, spin-polarised, light settings): 15 s on 16 vCPUs (Intel Xeon).", "The learned potential PET-OMat, finite-difference Hessian to precondition DFT's relaxation, 2 runs (8 atoms): 11 s each on 4 vCPUs (AMD EPYC).", "VASP, PBEsol relaxation, 2 runs (8 atoms): 37 s (3×3×3 k-mesh, 4 steps) and 50 s (5×5×5 k-mesh, 3 steps) on 16 vCPUs.", "VASP, PBEsol single point with band energies (8 atoms, 75 k-points, bands at 125 k-points): 44 s on 16 vCPUs (Intel Xeon).", "Together these used 41 vCPU-minutes."]}}